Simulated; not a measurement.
{"formula": "Rb2TcO4", "space_group": "Pnma", "property": "refractive index and optical absorption", "method": {"name": "r²SCAN by independent particles, moved to HSE06's gap, without excitons, local fields, phonons or spin–orbit coupling", "program": "dft", "known_error": "Our tests don't cover a spectrum that fails its checks."}, "notes": ["Optical spectrum by independent particles, in the DFT code with r²SCAN, without excitons, local fields, phonons or spin–orbit coupling. Every transition is moved up by 1.41 eV, which makes the least direct gap 1.53 eV, as in HSE06. That is also its band gap.", "The remaining notes are on the crystal's structure and ground state.", "r²SCAN can choose the wrong magnetic order, or give one to a crystal that really has none."], "caution": "Some of these results are doubtful; see the notes after them.", "structure": {"cell": {"a": 8.08, "b": 6.241, "c": 11.136}, "sites": [["Rb", "4c", 0.0093, 0.25, 0.2063], ["Rb", "4c", 0.3393, 0.25, 0.9197], ["Tc", "4c", 0.281, 0.25, 0.5774], ["O", "4c", 0.204, 0.25, 0.4278], ["O", "4c", 0.498, 0.25, 0.5676], ["O", "8d", 0.2003, 0.0243, 0.6536]], "relaxed_in": "r²SCAN", "starting_structure": "a guess, made by putting other elements into another crystal's structure, and relaxing or resizing it with learned potentials"}, "values": {"refractive_index_at_589_nm": null, "onset_of_direct_absorption_at_1_per_μm_eV": null}, "ground_state": {"method": "r²SCAN", "program": "dft", "energy_above_hull_meV_per_atom": 6, "magnetic_order": "ferromagnetic", "kind_of_order_is_decided_in_this_method": false}, "notes_on_the_results": {"notes": ["The unshifted direct gap is under 0.15 eV. The dipoles grow as one over that gap, and a shift doesn't shrink them, so the absorption near the edge can be far too high. So none of the figures in these notes is given as a value.", "The transition across r²SCAN's least direct gap, at Γ, is forbidden or nearly so: its Kane energy 2|p|²/m is under 0.01 eV. No transition at that point up to 3.0 eV higher has a mean Kane energy of 1 eV.", "Averaged over polarisations, absorption reaches 1 per μm (10⁴ cm⁻¹) at 1.58 eV, which is 0.05 eV above the band gap of 1.53 eV, and 10 per μm at 1.90 eV. At 589 nm (2.10 eV) it is 0.02 per μm.", "Some polarisation reaches 1 per μm at 1.56 eV, and at 1.72 eV all of them do, a spread of 0.15 eV. By axis, it is first reached at 1.72 eV along a, 1.56 eV along b and 1.68 eV along c.", "Up to 9 eV, the mean ε₂, smoothed by 0.1 eV, has 5 peaks, of which the lowest in energy and the most prominent are 1.3 at 1.9 eV, 3.3 at 5.6 eV, 3.6 at 6.3 eV and 3.6 at 7.7 eV.", "With the ions held, the mean permittivity is 3.33 in the static limit, for a long-wave index of 1.83 and a birefringence of 0.039. At 589 nm the mean refractive index is 1.62 (1.58 along a, 1.66 along b and 1.63 along c), with a birefringence of 0.081. That photon's energy lies above the direct gap, so the index there is the real part of a complex one, and can change fast with the wavelength. The mean index doesn't rise from 656 nm to 486, where it is 1.87 and 1.79, so it has no Abbe number.", "Sunlight (AM1.5G) offers 27.9 mA/cm² above the band gap of 1.53 eV, of which a film 500 nm thick on a mirror, with no reflection at its front, absorbs 13.2. With only the radiative loss of a perfect absorber with that gap, the film's efficiency would be 14.7%.", "The shift exceeds the gap that it corrects, so the strength of the absorption near the edge is uncertain. In a magnet one shift for all transitions is crude, and those within an ion's own shell, which colour many such crystals, are missing.", "HSE06 can hold up moments and open a false gap in a compound of a 4d or 5d metal that is really a metal, as many ruthenates and molybdates are.", "The remaining notes are on the crystal's structure and ground state.", "The crystal lies 6 meV per atom above another structure of this formula, one built by analogy with a form of Rb₂RuO₄, in space group P2_1/c.", "The magnetic order is undecided, since the lowest states are too close to rank with confidence.", "The gap depends on the order: in r²SCAN and on the same k-points, another state, with opposed spins and no net moment, has a gap that is 0.20 eV wider.", "Without a U, the gap in r²SCAN of a compound with moments on an open d shell can be several times too narrow."]}, "run_times": {"this_property": ["HSE06 single point with band energies (28 atoms, 18 k-points, bands at 6 k-points, spin-polarised): 62 s on 32 vCPUs (Intel Xeon).", "r²SCAN single point with independent-particle optics (28 atoms, 96 k-points, 48-point k-mesh for the optics, 244 bands, k·p interpolation between the k-points, spin-polarised): 2.6 min on 16 vCPUs (Intel Xeon).", "r²SCAN single point with independent-particle optics (28 atoms, 96 k-points, 1 k-point for the optics, 54 empty bands, spin-polarised): 2.2 min on 16 vCPUs (Intel Xeon).", "Together these used 1.8 vCPU-hours."]}}